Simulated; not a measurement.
{"material": "amorphous Zr₆₁Ta₃₉ oxide", "family": "amorphous high-κ oxides", "design": {"base": "Zr", "second": "Ta", "second_percent": 39, "third": null, "third_percent": 0, "fourth": null, "fourth_percent": 0, "nitrogen": 0}, "nominal_atomic_percent": {"O": 68.7, "Ta": 12.21, "Zr": 19.09}, "method": "The learned potential PET-MAD-S 1.6 cooled 6 melts of about 99 atoms (starting temperature 4000 to 4500 K) at 88 to 98 K/ps, with its pressure corrected to DFT's, to 45% of their starting temperature, and then to 300 K in a few ps. r²SCAN+rVV10 then relaxed each glass's atoms and volume at 0 K. Springs kept the hot anions from pairing. So fast a quench leaves more disorder than a real glass has, and the composition may really crystallise or unmix. VASP then calculated the cells in r²SCAN+rVV10 at one k-point, without spin. A cell counts as relaxed if no force is over 0.15 eV/Å. A learned potential proposes how the ions follow a strain or a field, and directions in which it slides are pinned. That can leave one cell's modulus a fifth too high. The moduli are Voigt's averages, an upper bound. Neighbours are counted within 1.32 times the cation's usual distance to its three nearest anions, and their means are over the cations. The mean bond length averages each kind of bond's median. The formation energy is from the elements' crystals and molecules, whose runs had their own cutoff and k-meshes, with no correction. The electrons' responses are plain r²SCAN's. The spectrum is of independent electrons on a finer mesh, with the empty bands raised by HSE06's shift. Tauc's line is fitted where α is 30,000 to 200,000 per cm, and no gap is given where it ends well below the cells' lowest transitions. The index is at 633 nm, from ε∞ in a finite field, with that spectrum's dispersion.", "check_against_measurements": {"summary": "Against measurements on dense films and bulk glasses of oxides and oxynitrides, this method's mean error, and its root-mean-square error in a change, were: density 1% low and 5% (45 cases); Young's modulus 18% low and 21% (29 cases); index 1% high and 3% (34 cases); dielectric constant κ 3% low and 37% (76 cases); Tauc gap 13% low and 23% (31 cases, and 1 with no value). Over amorphous materials of all sorts, they were 1% high and 2% for 50 bond lengths, and 1% high and 13% for 53 coordination numbers. No formation energy or thermal conductivity was compared.", "properties": {"density": {"bar": "met", "least_change_taken_as_resolved": "12%"}, "Young's modulus": {"bar": "missed, with an error in a change of 21% (23% among films), against a bar of 11% and 64% for predicting no change", "least_change_taken_as_resolved": "26%"}, "refractive index": {"bar": "missed, with an error in a change of 4.1% among films, against a bar of 3.5% and 19% for predicting no change", "least_change_taken_as_resolved": "7%"}, "dielectric constant κ": {"bar": "missed, with an error in a change of 37% (45% among films), against a bar of 15% and 90% for predicting no change", "least_change_taken_as_resolved": "57%"}, "Tauc gap": {"bar": "missed, with an error in a change of 23%, against a bar of 9% and 39% for predicting no change", "least_change_taken_as_resolved": "26%"}, "mean bond length": {"bar": "missed, with an error in a change of 2.7% among films, against a bar of 2% and 22% for predicting no change", "least_change_taken_as_resolved": "4%"}, "mean coordination number": {"bar": "missed, with an error in a change of 13% (15% among films), against a bar of 10% and 69% for predicting no change", "least_change_taken_as_resolved": "17%"}}}, "known_limit": "In the comparison with measurements, five of nine films with much La or Zr had a calculated κ of 1.6 to 1.8 times the measured one, though two of LaLuO₃ had a third too little. So a rise in κ that comes from adding either may not be real.", "density_g_per_cm3": {"mean": 6.563, "standard_error": 0.065, "cells": 6}, "youngs_modulus_gpa": {"mean": 120.475, "standard_error": 5.596, "cells": 6}, "refractive_index": {"mean": 2.18, "standard_error": 0.014, "cells": 4}, "static_dielectric_constant": {"mean": 22.282, "standard_error": 0.58, "cells": 4}, "tauc_gap_ev": {"mean": 4.807, "standard_error": 0.064, "cells": 4}, "mean_coordination": {"mean": 6.328, "standard_error": 0.033, "cells": 6}, "mean_bond_length_angstrom": {"mean": 2.083, "standard_error": 0.001, "cells": 6}, "formation_energy_ev_per_atom": {"mean": -3.394, "standard_error": 0.006, "cells": 6}, "reuss_lower_bound_on_youngs_modulus_gpa": 103.186, "neighbours": {"O": {"Ta": {"number": 1.044, "median_distance_angstrom": 1.983}, "Zr": {"number": 1.841, "median_distance_angstrom": 2.14}}, "Ta": {"O": {"number": 5.917, "median_distance_angstrom": 1.983}}, "Zr": {"O": {"number": 6.588, "median_distance_angstrom": 2.14}}}, "spectrum": {"note": "Near and below the gap it includes the defect states that so fast a quench leaves.", "photon_energy_ev": [3.8, 4.3, 4.8, 5.3, 5.8, 6.3, 6.8, 7.3, 7.8], "epsilon_2": [0.0, 0.0, 0.032, 0.538, 2.088, 3.875, 5.294, 5.978, 5.803]}, "notes_on_the_results": {"remarks": ["HSE06's highest filled and lowest empty levels at Γ, which may be a defect's, lie 4.72, 4.84, 4.69, 4.63 eV apart in the cells. It puts the six levels on each side of the gap 1.09 eV further apart, on average, than r²SCAN does.", "Tauc's line is fitted to the cells' mean r²SCAN spectrum of independent electrons, raised by that much, where α is 30,000 to 200,000 cm⁻¹. α first reaches 10,000 cm⁻¹ at 4.95 eV and 100,000 cm⁻¹ at 5.50 eV.", "The cells' own indices are 2.188, 2.155, 2.162, 2.217, and those cells' mean density is 6.620 g/cm³."]}, "run_times": ["melt and quench on the learned potential PET-MAD-S 1.6 (with VASP's single points, to correct its pressure), 6 runs (99 atoms): 3,166 to 7,457 s each on 4 vCPUs (AMD EPYC, Intel Xeon).", "r²SCAN+rVV10 relaxation in VASP, 6 runs (99 atoms): 291 to 1,037 s each on 16 vCPUs (AMD EPYC, Intel Xeon).", "r²SCAN response to a field in VASP, 4 runs (99 atoms): 1,394 to 2,929 s each on 16 vCPUs (AMD EPYC, Intel Xeon).", "r²SCAN+rVV10 force constants in VASP, 4 runs (99 atoms): 542 to 751 s each on 16 vCPUs (AMD EPYC, Intel Xeon).", "r²SCAN+rVV10 elastic constants in VASP, 6 runs (99 atoms): 784 to 1,230 s each on 16 vCPUs (AMD EPYC, Intel Xeon).", "HSE06 levels in VASP, 4 runs (99 atoms): 183 to 416 s each on 16 vCPUs (AMD EPYC, Intel Xeon).", "r²SCAN optical spectrum in VASP, 4 runs (99 atoms): 504 to 885 s each on 16 vCPUs (AMD EPYC, Intel Xeon)."]}